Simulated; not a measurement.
{"formula": "V7Mo", "space_group": "R-3m", "property": "relaxed structure and formation energy", "method": {"name": "r²SCAN", "program": "dft", "known_error": "On magnetic metals in our tests, it missed measured formation enthalpies by 0.08 eV per atom and volumes by 2% on average. Its competing phases and elements may have used any of our builds. Put on one zero, their energies agreed within 0.13 meV per atom in nine of ten, but about one magnetic run in fifty ended in another state."}, "notes": ["A learned potential took the relaxation's first steps, and DFT finished it. No distortion of lower symmetry was looked for, except any that an order of spins or orbitals brings, so the crystal may be unstable against one.", "The hull is built from a list of measured and predicted phases of these elements, in the same method. Most of those were relaxed by a learned potential and then loosely by DFT, which in a few left the potential's cell as it was.", "In our tests the cohesive energies of 22 transition metals missed by 0.4 eV per atom on average, and a compound carries its elements' errors in proportion.", "The states at the Fermi level are averaged over about 0.1 eV.", "A label such as V1 counts that element's sites, in the structure's order.", "The formation energy is relative to bcc V and bcc Mo.", "Our list of phases has no other structure of this formula, so none was compared."], "caution": "Some of these results are doubtful; see the notes after them.", "structure": {"cell": {"a": 8.443, "c": 10.607}, "sites": [["V", "6c", 0, 0, 0.1213], ["V", "18h", 0.167, 0.833, 0.2081], ["V", "18h", 0.1667, 0.8333, 0.9584], ["Mo", "6c", 0, 0, 0.3725]], "relaxed_in": "r²SCAN", "before_relaxation": {"source": "a calculated one from the Alexandria database", "space_group": "R-3m", "cell": {"a": 8.501, "c": 10.559}, "sites": [["V", "6c", 0, 0, 0.1227], ["V", "18h", 0.1665, 0.8335, 0.2076], ["V", "18h", 0.1663, 0.8337, 0.9577], ["Mo", "6c", 0, 0, 0.3726]]}}, "values": {"formation_energy_eV_per_atom": -0.038, "energy_above_hull_meV_per_atom": 16, "cohesive_energy_eV_per_atom": 4.83, "band_gap_eV": 0.0, "states_at_fermi_level_per_eV_per_atom": 1.27, "unenhanced_sommerfeld_coefficient_mJ_per_K2_per_mol_of_atoms": 2.99, "density_g_per_cm3": 6.89, "volume_Å3_per_atom": 13.64, "magnetic_order": "antiferromagnetic", "kind_of_order_is_decided_in_this_method": true, "net_moment_μB_per_formula_unit": 0.0, "dimensions_of_bonding": 3, "is_polar": false, "nearest_neighbours_Å": {"V–V": 2.57, "V–Mo": 2.58}, "neighbours": {"V1": "13 V (7 at 2.57 to 2.61 and 6 at 2.99 to 3.03 Å) and 1 Mo at 2.67 Å", "V2": "11 V (7 at 2.59 to 2.66 and 4 at 3.01 Å) and 3 Mo (1 at 2.60, 1 at 3.00 and 1 at 3.02 Å)", "V3": "13 V (7 at 2.58 to 2.65 and 6 at 2.99 to 3.03 Å) and 1 Mo at 2.58 Å", "Mo": "13 V (7 at 2.58 to 2.67 and 6 at 3.00 to 3.02 Å) and 1 Mo at 2.70 Å"}, "lowest_mixture_of_other_formulas": [{"formula": "V14Mo", "space_group": "P-1", "share_of_atoms": 0.825, "formation_energy_eV_per_atom": -0.04, "structure_is_from": "our own calculations"}, {"formula": "V3Mo2", "space_group": "R-3m", "share_of_atoms": 0.175, "formation_energy_eV_per_atom": -0.121, "structure_is_by_analogy": true}], "energy_above_that_mixture_meV_per_atom": 16}, "notes_on_the_results": {"notes": ["The relaxed crystal is itself among the listed phases, one from Alexandria.", "DFT often gives a metal weak moments that the real one lacks, so this one's may not be real."]}, "run_times": {"relaxation_and_ground_state": ["The learned potential PET-OMat, first guess at the structure, which DFT may not use (16 atoms): 10 s on 4 vCPUs (Intel Xeon).", "r²SCAN single point, 47 runs: from 12 s (16 atoms, 175 k-points, light settings) to 11 min (16 atoms, 175 k-points, spin-polarised, light settings) on 4 vCPUs, summing to 2.3 h.", "r²SCAN relaxation, 2 runs (spin-polarised): 1.9 min (16 atoms, 196 k-points, 5 steps) and 3.0 min (32 atoms, 108 k-points, 7 steps) on 4 vCPUs (Intel Xeon).", "r²SCAN relaxation (16 atoms, 500 k-points, 8 steps): 4 s on one H100 GPU.", "r²SCAN relaxation, 3 runs (16 atoms): from 19 s (500 k-points, 6 steps) to 58 s (432 k-points, spin-polarised, 5 steps) on 16 vCPUs, summing to 1.8 min.", "r²SCAN single point, 18 runs (spin-polarised, light settings): from 6.3 min (32 atoms, 98 k-points) to 76 min (16 atoms, 175 k-points) on 4 vCPUs, summing to 7.7 h.", "r²SCAN single point with band energies (32 atoms, 6×6×6 k-mesh, bands at 65 k-points, spin-polarised): 76 s on 16 vCPUs (AMD EPYC).", "Together these used 41 vCPU-hours and 4 s of an H100."]}}